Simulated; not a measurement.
{"formula": "TlPaTeO6", "space_group": "P-31c", "property": "Bader charges", "method": {"name": "r²SCAN, with Bader's analysis of the density", "program": "our DFT code", "known_error": "In our tests on over 100 crystals, our DFT code's and VASP's mean charges of an element differed by 0.01 e in the median, and by about 0.3 e at most, in perchlorates, where our DFT code's match a calculation with all the electrons."}, "notes": ["A Bader charge is not an oxidation state: in a salt it's usually smaller, and in an alloy it also counts how the atoms share the space.", "Our own script averages the atoms' charges, and gives any maximum of the density on a bond between two like atoms of a non-metal or metalloid to those atoms.", "The values leave out spin–orbit coupling.", "The remaining notes are on the crystal's structure and ground state.", "Few compounds of Pa have been made, so a missing competing phase is likelier than usual.", "Where empty 5f levels set the gap, that in r²SCAN can be far narrower than a hybrid functional's, and we haven't tested it against measurement."], "values": {"mean_charges_e": {"Tl": 0.86, "Pa": 3.0, "Te": 3.41, "O": -1.21}, "mean_basin_volumes_Å3": {"Tl": 32.1, "Pa": 17.0, "Te": 8.7, "O": 17.2}}, "structure": {"cell": {"a": 5.657, "c": 11.879}, "sites": [["Tl", "2b", 0, 0, 0], ["Pa", "2c", "1/3", "2/3", 0.25], ["Te", "2d", "2/3", "1/3", 0.25], ["O", "12i", 0.0345, 0.4009, 0.6588]], "relaxed_in": "r²SCAN", "starting_structure": "a calculated one from the Alexandria database"}, "ground_state": {"method": "r²SCAN", "program": "our DFT code", "energy_above_hull_meV_per_atom": 110, "magnetic_order": "none"}, "notes_on_the_results": {"notes": ["The basins leave out 2% of the cell, where the density is under 0.001 electrons per bohr³."]}, "run_times": {"this_property": ["Our DFT code, r²SCAN single point with Bader charges (18 atoms, 150 k-points): 59 s on 4 vCPUs (Intel Xeon)."]}}